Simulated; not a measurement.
{"formula": "C13H10IN3O7", "space_group": "P-1", "property": "orbital make-up of the electronic states", "method": {"name": "r²SCAN+rVV10, with Löwdin's projections of the states", "program": "our DFT code", "known_error": "In our tests on 61 crystals, our DFT code and VASP agreed within 0.05 eV on a centre and 1 point on a share nine times in ten, but another choice of orbitals often changes a share by 10 to 60% of itself, and typically moves a centre by 0.1 eV, or by 0.3 for an early metal's d and 0.7 for a metal's p."}, "notes": ["Our DFT code projects the states on free atoms' orbitals, made orthogonal by Löwdin's method, and our own script averages over energy, so counts and shares are approximate.", "A shell's centre is the mean energy of the middle 80% of its filled states, over all its element's atoms, and its marks are the means around their 10% and 90% points. Its count includes its share of the bonds, so a formally empty shell has one too.", "What a shell has below the lowest energy that is counted, as in the 2s bands of N, O and F, is left out, so its count can be short.", "Energies are from the valence-band top, and states are counted down to −12 eV. A shell may have gaps between its marks, so its centre is a mean and needn't be a level. Weight in a distant band can pull a mark far out, and the centre too.", "The shares of the highest filled and the lowest empty state are means over any states that are degenerate with them. Those within 0.3 eV can differ, since a flatter band nearby can outweigh that state.", "The rest of the states lies in shells that aren't named, such as most elements' outer s, or in no orbital, as between the atoms.", "These states are calculated without spin–orbit coupling, which would split I 5p."], "caution": "The crystal's structure or ground state is in some doubt; see the notes after the results.", "structure": {"cell": {"a": 7.263, "b": 9.327, "c": 11.545, "alpha": 80.52, "beta": 73.31, "gamma": 79.85}, "sites": [["C", "2i", 0.0173, 0.238, 0.1047], ["C", "2i", 0.0427, 0.8876, 0.8224], ["C", "2i", 0.053, 0.4831, 0.3127], ["C", "2i", 0.0532, 0.9732, 0.1534], ["C", "2i", 0.0819, 0.2091, 0.4506], ["C", "2i", 0.0919, 0.6963, 0.5291], ["C", "2i", 0.1079, 0.5597, 0.5977], ["C", "2i", 0.1688, 0.2226, 0.0014], ["C", "2i", 0.2067, 0.9582, 0.0509], ["C", "2i", 0.2269, 0.3889, 0.2933], ["C", "2i", 0.2431, 0.2521, 0.361], ["C", "2i", 0.2656, 0.0837, 0.9694], ["C", "2i", 0.3116, 0.8091, 0.0244], ["H", "2i", 0.0068, 0.8766, 0.2133], ["H", "2i", 0.0437, 0.5891, 0.2584], ["H", "2i", 0.0563, 0.6546, 0.8741], ["H", "2i", 0.0954, 0.1033, 0.5047], ["H", "2i", 0.2438, 0.4865, 0.5825], ["H", "2i", 0.3796, 0.1797, 0.3466], ["H", "2i", 0.3553, 0.532, 0.1463], ["H", "2i", 0.4612, 0.3529, 0.1428], ["H", "2i", 0.4546, 0.9571, 0.8756], ["H", "2i", 0.4991, 0.4566, 0.2359], ["O", "2i", 0.2236, 0.461, 0.9817], ["O", "2i", 0.2605, 0.7009, 0.0967], ["O", "2i", 0.2636, 0.9818, 0.6532], ["O", "2i", 0.2888, 0.3575, 0.8171], ["O", "2i", 0.3035, 0.7475, 0.7096], ["O", "2i", 0.4096, 0.0704, 0.8712], ["O", "2i", 0.4508, 0.805, 0.9258], ["N", "2i", 0.2141, 0.8716, 0.7211], ["N", "2i", 0.2313, 0.3554, 0.9281], ["N", "2i", 0.3956, 0.4355, 0.199], ["I", "2i", 0.3333, 0.7604, 0.3919]], "relaxed_in": "r²SCAN+rVV10", "starting_structure": "a measured one from the Crystallography Open Database"}, "values": {"filled_shells": {"C 2p": {"electrons_per_atom": 2.6, "centre_eV": -5.12, "lower_mark_eV": -9.7, "upper_mark_eV": -1.2}, "H 1s": {"electrons_per_atom": 0.6, "centre_eV": -6.6, "lower_mark_eV": -9.8, "upper_mark_eV": -3.3}, "O 2p": {"electrons_per_atom": 4.5, "centre_eV": -3.91, "lower_mark_eV": -8.6, "upper_mark_eV": -1.3}, "N 2p": {"electrons_per_atom": 2.5, "centre_eV": -8.01, "lower_mark_eV": -9.3, "upper_mark_eV": -5.3}, "I 5p": {"electrons_per_atom": 4.9, "centre_eV": -1.16, "lower_mark_eV": -3.8, "upper_mark_eV": -0.1}}, "shares_within_0.3_eV_of_the_valence_band_top_percent": {"I 5p": 59, "C 2p": 36, "O 2p": 4, "H 1s": 1, "N 2p": 1, "the rest": 1}, "shares_within_0.3_eV_of_the_conduction_band_bottom_percent": {"O 2p": 45, "N 2p": 28, "C 2p": 24, "the rest": 3}, "shares_of_the_highest_filled_state_percent": {"I 5p": 60, "C 2p": 35, "O 2p": 3, "H 1s": 1, "the rest": 1}, "shares_of_the_lowest_empty_state_percent": {"O 2p": 44, "N 2p": 27, "C 2p": 25, "H 1s": 1, "the rest": 3}}, "ground_state": {"method": "r²SCAN+rVV10", "program": "our DFT code", "energy_above_hull_meV_per_atom": 399, "magnetic_order": "none"}, "notes_on_the_results": {"notes": ["The remaining notes are on the crystal's structure and ground state.", "In our tests on crystals of molecules, so narrow a gap in r²SCAN+rVV10 was typically 25 to 40% narrower than HSE06's, which may itself be too narrow."]}, "run_times": {"this_property": ["Our DFT code, r²SCAN+rVV10 single point with density of states (68 atoms, 36 k-points, 240-point k-mesh for the density of states): 6.2 min on 16 vCPUs (Intel Xeon)."]}}